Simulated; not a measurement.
{"formula": "KErW2O8", "space_group": "C2/c", "property": "surface energy and band edges", "of": {"face": "(1 1 0)", "termination": "O, with 2 O at 0.20 Å beneath it as cut"}, "method": {"name": "r²SCAN on a slab, with HSE06 for the band edges that are marked so", "program": "our DFT code", "known_error": "In our tests on ten faces, ionisation energies were on average 0.4 eV off in HSE06 and 0.8 in r²SCAN, and up to 1.1 and 1.7 too low (MgO), and seven faces' affinities 0.3 and 0.4 eV off on average, and up to 0.9 and 1.2; the surface energy is untested."}, "notes": ["The band edges are the crystal's own, and leave out the face's states in the gap.", "The cut breaks 8.2 W–O (1.96 to 2.10 Å), 4.1 Er–O (2.69 Å) and 4.1 K–O (2.77 Å) bonds per nm², for the two new faces together.", "The band edges leave out the 4f levels of Er, which may really lie in the gap and set the ionisation energy or the affinity.", "The slab is bare and stoichiometric. A learned potential (PET-OMat) chose its cut and starting positions, from which r²SCAN relaxed it, with its middle held. A reconstruction may have been missed.", "The values leave out spin–orbit coupling.", "The remaining notes are on the crystal's structure and ground state.", "Er is calculated as trivalent, with its 4f electrons held in the core, so their moment and levels are left out. Its PAW file is pslibrary's, regenerated with an added f projector that was set by agreement with VASP.", "The gap in r²SCAN is usually too narrow, but the 4f levels that are left out, above all Pr's and Tb's, can really lie inside a wide gap, and make the real one narrower still.", "The ground state's values with spin–orbit coupling are our DFT code's without it, plus the changes that VASP finds in r²SCAN, since our DFT code can't add it with our PAW files that hold 4f electrons in the core."], "caution": "Some of these results are doubtful; see the notes after them.", "values": {"surface_energy_J_per_m2": 0.73, "ionisation_energy_eV": 7.32, "electron_affinity_eV": 3.25, "ionisation_energy_hse06_eV": 8.04, "electron_affinity_hse06_eV": 2.92, "gap_at_face_eV": 3.64, "filled_surface_states_above_valence_top_eV": 0.43, "tensile_surface_stress_averaged_over_directions_N_per_m": 1.2, "outer_atoms_move_out_from_slab_middle_A": {"O": 0.01}}, "structure": {"cell": {"a": 10.614, "b": 10.287, "c": 7.516, "beta": 130.8}, "sites": [["K", "4e", 0, 0.2006, 0.25], ["Er", "4e", 0, 0.7722, 0.25], ["W", "8f", 0.1974, 0.5005, 0.7361], ["O", "8f", 0.0232, 0.391, 0.9692], ["O", "8f", 0.125, 0.0825, 0.6885], ["O", "8f", 0.1918, 0.4236, 0.4443], ["O", "8f", 0.2235, 0.1579, 0.1231]], "relaxed_in": "r²SCAN", "starting_structure": "a calculated one from the Materials Project", "slab": {"atoms": 72, "thickness_A": 19.0, "surface_cell": {"a": 7.52, "b": 7.39, "gamma": 62.0}}}, "ground_state": {"method": "r²SCAN", "program": "our DFT code", "energy_above_hull_meV_per_atom": 0, "magnetic_order_without_4f_moments": "none"}, "notes_on_the_results": {"notes": ["The surface stress isn't converged with thickness: a thinner slab gives 0.6 N/m."]}, "run_times": {"this_property": ["The learned potential PET-OMat, first guess at the structure, which DFT may not use (24 atoms): 16 s on 4 vCPUs (AMD EPYC).", "The learned potential PET-OMat, screening and relaxations of candidate slabs, 3 runs (at most 128 atoms): from 3.2 min (1 face) to 12 min (12 faces) on 16 vCPUs, summing to 19 min.", "Our DFT code, r²SCAN relaxation in a fixed cell, 6 runs (cell with vacuum): from 33 s (48 atoms, 9 k-points, 8 steps) to 93 s (120 atoms, 6 k-points, 7 steps) on 16 vCPUs, summing to 5.7 min.", "Our DFT code, r²SCAN single point, 8 runs (cell with vacuum): from 10 s (48 atoms, 4 k-points) to 47 s (120 atoms, 6 k-points) on 16 vCPUs, summing to 3.0 min.", "Our DFT code, r²SCAN single point, 4 runs: from 13 s (24 atoms, 36 k-points) to 19 s (48 atoms, 4 k-points, cell with vacuum) on 4 vCPUs (AMD EPYC), summing to 58 s.", "Our DFT code, r²SCAN single point with band energies, 3 runs (cell with vacuum): from 48 s (72 atoms, 9 k-points, bands at 20 k-points) to 3.2 min (120 atoms, 6 k-points, bands at 17 k-points) on 16 vCPUs, summing to 5.0 min.", "Our DFT code, r²SCAN single point with band energies, 2 runs (24 atoms, bands at 1 k-point): 8 s (16 k-points) and 8 s (3×3×3 k-mesh) on 4 vCPUs (AMD EPYC).", "Our DFT code, HSE06 single point with band energies (24 atoms, 16 k-points, bands at 2 k-points): 68 s on 16 vCPUs (AMD EPYC).", "Our DFT code, HSE06 single point, 2 runs (48 atoms, 4 k-points, cell with vacuum): 7.8 to 11 min each on 16 vCPUs (AMD EPYC).", "Our DFT code, HSE06 single point (72 atoms, 4 k-points, cell with vacuum): 24 min on 32 vCPUs (AMD EPYC).", "Together these used 27 vCPU-hours.", "These runs were for 3 cuts of its faces together."]}}